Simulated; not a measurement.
{"formula": "SnNb2O6", "space_group": "R3", "property": "band gap", "method": {"name": "HSE06, without phonons or spin–orbit coupling, but for the values that name the coupling", "program": "dft", "known_error": "In our tests on 25 oxides of early transition metals to which it gave 2 to 4 eV, HSE06 missed the measured gap, mostly an edge of absorption, by 0.4 eV on average, and was usually too wide."}, "notes": ["HSE06's band edges were sought on its k-mesh, at points where the ground state's bands lie at or near their edges, and where its own levels pointed to a narrower gap. So a place that symmetry doesn't fix is usually taken from those bands, and is only rough.", "The change that spin–orbit coupling makes to the gap is from HSE06 made self-consistent with it.", "Coordinates of k are in the reciprocal axes of the conventional cell."], "caution": "The crystal's structure or ground state is in some doubt; see the notes after the results.", "values": {"band_gap_eV": 3.23, "gap_type": "indirect", "valence_top_at": "zone-boundary point k = (0, 1, 0.5)", "conduction_bottom_at": "zone-boundary point k = (0.5, 0.5, 0)", "least_direct_gap_eV": 3.27, "least_direct_gap_at": "near k = (0.25, 0.5, 0.5)", "band_gap_with_spin_orbit_eV": 3.22, "least_direct_gap_with_spin_orbit_eV": 3.25}, "measured": ["Measured on Nb2SnO6 (C2/c): band gap 2.4 eV.", "Measured on SnNb2O6 (C2/c): optical gap 2.3 eV (powder, diffuse reflectance)."], "structure": {"cell": {"a": 10.56, "c": 11.664}, "sites": [["Sn", "3a", 0, 0, 0], ["Sn", "3a", 0, 0, 0.2713], ["Sn", "3a", 0, 0, 0.6055], ["Nb", "9b", 0.0043, 0.6559, 0.8281], ["Nb", "9b", 0.0184, 0.3386, 0.1247], ["O", "9b", 0.021, 0.5101, 0.4444], ["O", "9b", 0.0517, 0.3803, 0.9737], ["O", "9b", 0.0519, 0.676, 0.9789], ["O", "9b", 0.0891, 0.1781, 0.1266], ["O", "9b", 0.1793, 0.3599, 0.5034], ["O", "9b", 0.1987, 0.0998, 0.5029]], "relaxed_in": "r²SCAN", "starting_structure": "a guess, made by putting other elements into another crystal's structure, and relaxing or resizing it with learned potentials"}, "ground_state": {"method": "r²SCAN", "program": "dft", "energy_above_hull_meV_per_atom": 29, "band_gap_eV": 2.52, "band_gap_with_spin_orbit_eV": 2.52, "magnetic_order": "none"}, "notes_on_the_results": {"notes": ["The remaining notes are on the crystal's structure and ground state.", "The crystal lies 29 meV per atom above another structure of this formula, a measured one (COD 9004194) in space group C2/c."]}, "run_times": {"this_property": ["HSE06 single point with band energies, 2 runs (27 atoms): 69 s (3×3×3 k-mesh, bands at 4 k-points) and 71 s (32 k-points, bands at 2 k-points) on 16 vCPUs (AMD EPYC).", "HSE06+SOC single point with band energies (27 atoms, 3×3×3 k-mesh, bands at 4 k-points): 5.9 min on 32 vCPUs (AMD EPYC).", "Together these used 3.8 vCPU-hours."]}}